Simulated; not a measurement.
{"formula": "LiInTe2", "space_group": "I-42d", "property": "the gap and the moments in a hybrid functional", "method": {"name": "a hybrid functional, starting from the crystal as relaxed in r²SCAN+rVV10", "program": "dft", "settings": {"hybrid": "r2SCANh"}, "run_in": "r²SCANh", "as_run": ["The DFT code calculated the crystal as relaxed in r²SCAN+rVV10, with no atom moved, in r²SCANh, which has 10% exact exchange at every range, with the rest of exchange and correlation from r²SCAN."], "in_general": "Bands and any moments are made self-consistent in the hybrid from the ground state's magnetic order, with atoms held and without spin–orbit coupling. The less a crystal screens, the more exact exchange it needs. In our tests against 125 nonmagnetic solids' measured gaps, HSE06 was mostly nearer where PBE0 gave under 5 eV, which averaged 0.5 too wide. PBE0 was nearer above. Beyond 6.5 eV both fell short. The DFT code gives the levels and the moments, and our own scripts find the band edges among them.", "caveats": ["Spin–orbit coupling, which is left out, may narrow this gap. In our tests on 257 tellurides, pooled over methods from PBE and r²SCAN to hybrids and G₀W₀, it took 0.2 eV off the gap in the median, and up to 0.6."]}, "notes": ["The DFT code calculated the crystal as relaxed in r²SCAN+rVV10, with no atom moved, in r²SCANh, which has 10% exact exchange at every range, with the rest of exchange and correlation from r²SCAN."], "structure": {"cell": {"a": 6.441, "c": 12.598}, "sites": [["Li", "4a", 0, 0, 0], ["In", "4b", 0, 0, 0.5], ["Te", "8d", 0.2422, 0.25, 0.125]], "relaxed_in": "r²SCAN+rVV10", "starting_structure": "a calculated one from the Materials Project"}, "values": {"band_gap_by_r²SCANh_in_eV": 2.45}, "notes_on_the_results": {"notes": ["Band gap (r²SCANh): 2.45 eV, direct, at Γ. Spin–orbit coupling, which is left out, may narrow this gap. In our tests on 257 tellurides, pooled over methods from PBE and r²SCAN to hybrids and G₀W₀, it took 0.2 eV off the gap in the median, and up to 0.6. r²SCAN+rVV10's own gap is 1.93 eV, and direct."]}, "run_times": {"this_calculation": ["r²SCANh single point with band energies (8 atoms, 32 k-points, bands at 2 k-points): 36 s on 16 vCPUs (AMD EPYC)."]}}